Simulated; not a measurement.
{"material": "amorphous SiO₂/largely crystalline HfO₂ with an oxide layer of 50% Nb and 50% Sc, at 10.9×10¹⁴ cations/cm²", "family": "thinner and thicker dipole layers between amorphous silica and largely crystalline hafnia", "design": {"dopant": "Nb", "codopant": "Sc", "share": 50, "cations": 12}, "added_cations_1e14_per_cm2": {"Nb": 5.44, "Sc": 5.44}, "method": "Learned potentials made this structure. NEP89 quenched the two films, and PET-MAD relaxed them, and then, with every mass set to 25 u, melted the middle of the stack at 5000 K, held it at 3200 K for 4.5 ps, cooled it to 1400 K in 9 ps and then to 100 K, and relaxed it. r²SCAN at 500 eV (PAW, Γ point, dipole correction) then relaxed it for up to 12 steps, towards 0.12 eV/Å. Atoms tagged 0 stayed where the potentials put them, and those tagged 2 moved as one body. The undoped stacks' and crystalline oxides' values were calculated beforehand in the DFT code, with the same PAW files. A threshold shift is the vacuum step of a blank, which is the same stack with a layer of HfO₂, less this stack's. The blank's layer has as many cations as this one. What HSE06 adds to the blank is taken from a blank with eight. No cell was tested for whether bonds still join the silica to the hafnia.", "check_against_measurements": "At this dose the method failed its check. With La, Al and Y, mean shifts from the blank were 0.37 V off, where predicting no shift gives 0.29, though the three came out in the measured order. From the stack with no layer, which wasn't the check's zero, they were 0.20 V off. The measured values were interpolated or scaled from other doses, and the other elements and quantities are unchecked at this one. No measured shift was compared for Nb. Measured with Sc alone, in other stacks: −0.05 V for a whole film of its oxide, with fixed charge taken out (Adachi et al., ECS Transactions 11(4), 157, 2007).", "limits": "There is no silicon channel, gate metal or fixed charge, and the layer was put at the interface by hand. The potentials have no explicit long-range electrostatics. PET-MAD's energies favour large dipoles more than r²SCAN's do, so it probably exaggerates differences between layers. The slab's free faces can set its gap. The melt's height is fixed by an assumed volume for each oxide, which the added thickness mostly repeats.", "note": "This is one small glass. Its step scatters from glass to glass by 0.6 to 1.2 V, depending on the layer, so only the mean of many is a prediction. A state's shares are as the DFT code divides it among the atoms, and another division would give other shares.", "zero_of_the_shifts": "The blank only adds HfO₂ to HfO₂, which should shift nothing, yet its vacuum step lies 0.41 ± 0.05 V from that of the stack with no layer, for an unknown cause. So the zero of these shifts is unsure by about that much, and those from the blank were mostly more negative than the measured ones. This layer's mean shift is negative from the blank and positive from the stack with no layer, so the calculation doesn't show which way it moves a threshold.", "threshold_shift_of_all_cells_V": {"mean": -0.199, "standard_error": 0.065, "cells": 128, "mean_from_the_stack_with_no_layer": 0.211}, "r2SCAN": {"vacuum_step_hafnia_less_silica_eV": -1.435, "slab_gap_eV": 3.146, "highest_filled_state_shares": {"O": 0.95, "Si": 0.0, "Hf": 0.05, "Nb": 0.0, "Sc": 0.0}, "lowest_empty_state_shares": {"O": 0.3, "Si": 0.01, "Hf": 0.02, "Nb": 0.66, "Sc": 0.01}, "threshold_shift_V": 0.15, "largest_force_left_eV_per_angstrom": 0.109, "dopants": {"Nb": {"effective_coordination_number": 4.48, "oxygen_bond_angstrom": 1.904, "share_of_its_oxygens_on_Si": 0.24, "share_of_its_oxygens_on_Hf": 0.32}, "Sc": {"effective_coordination_number": 5.09, "oxygen_bond_angstrom": 2.086, "share_of_its_oxygens_on_Si": 0.28, "share_of_its_oxygens_on_Hf": 0.52}}, "Si_O_Si_bridges": 42, "oxygens_on_one_Si": 12, "O_O_bonds": 0}, "structure_from_the_learned_potentials": {"cell_angstrom": [10.5, 10.5, 31.0], "elements": "O O Si Si Si Si O Si O O O Si O O O O O O O O Si Si Si Si O O O O O O O Si O O O O O O Si O Si O O O Si Si Si Si O O Si Si Si O O O Si O O O O O O Si Si Si O O O O O O Hf O O O Hf O Hf O O Hf Hf O Hf O O O O Hf O Hf Hf O O O O O O O O O O O O O O O O Hf O O Hf Hf O Hf O O O O Hf Hf Hf O Hf Hf Hf Hf O O O O O O Hf O O O O Hf Hf O O Hf O Nb O O Sc O O O O O O O Nb Nb O O O O Sc O Nb Nb O O Nb O O Sc O O O Sc O Sc Sc O", "tags": "010000111110011101010010010000100010011011011011111011111011000100110000112111222221222122211122112221212111111212222112121212211211222112112121111111111111111111111111111111111111", "positions_angstrom": [[1.488, 1.186, 7.148], [4.122, 1.507, 10.255], [5.208, 3.607, 6.492], [2.001, 6.512, 8.713], [0.108, 1.765, 7.842], [2.524, 10.424, 6.922], [8.105, 2.149, 14.339], [8.242, 5.596, 13.392], [4.344, 3.254, 12.19], [3.317, 0.585, 12.534], [6.999, 5.243, 14.328], [10.142, 4.735, 8.142], [2.964, 9.984, 8.441], [9.621, 4.956, 14.009], [4.238, 9.543, 10.576], [3.736, 0.76, 17.443], [0.076, 7.246, 5.348], [10.124, 8.308, 10.086], [6.92, 10.474, 6.36], [4.532, 6.818, 14.768], [5.449, 0.636, 6.694], [6.545, 5.991, 6.634], [4.16, 4.836, 11.741], [3.738, 6.014, 6.357], [5.057, 3.62, 8.108], [6.704, 3.904, 10.116], [7.717, 6.801, 5.878], [5.443, 2.107, 6.015], [2.614, 6.814, 5.524], [1.752, 9.341, 5.99], [2.08, 7.179, 10.156], [5.653, 4.68, 9.172], [9.348, 0.839, 7.333], [1.266, 7.563, 7.717], [1.67, 9.277, 11.512], [9.539, 5.99, 7.322], [3.376, 6.123, 7.942], [3.599, 8.303, 12.927], [8.242, 4.041, 10.62], [9.103, 8.836, 6.463], [3.225, 9.51, 11.861], [0.236, 1.745, 9.445], [10.342, 3.314, 7.362], [8.725, 2.574, 11.092], [4.901, 7.282, 13.29], [9.23, 7.217, 6.278], [4.437, 1.687, 11.84], [3.997, 9.666, 17.524], [4.402, 5.024, 10.152], [9.073, 4.53, 9.333], [9.892, 1.479, 10.822], [4.172, 0.146, 9.319], [0.899, 7.897, 11.042], [2.721, 5.189, 12.326], [8.146, 5.072, 11.86], [9.041, 0.135, 10.564], [7.643, 8.416, 12.6], [7.96, 9.428, 8.558], [0.374, 1.277, 12.057], [8.446, 7.222, 13.293], [6.523, 4.466, 6.066], [3.907, 4.44, 5.929], [3.986, 0.092, 6.174], [8.73, 9.184, 9.991], [1.427, 7.761, 6.1], [8.323, 10.082, 7.131], [5.138, 6.0, 12.337], [1.963, 5.869, 15.073], [5.176, 6.732, 6.167], [1.083, 5.178, 8.753], [6.45, 5.825, 8.284], [5.37, 0.556, 8.314], [7.512, 2.055, 21.531], [2.305, 5.471, 21.906], [7.449, 4.363, 23.829], [0.538, 3.752, 16.634], [5.923, 9.868, 20.237], [9.001, 5.908, 22.0], [7.45, 8.144, 25.208], [0.454, 6.897, 23.627], [3.949, 4.368, 23.839], [5.7, 5.479, 24.113], [3.948, 8.146, 25.214], [0.442, 0.901, 19.888], [5.7, 0.235, 24.121], [0.45, 4.368, 23.839], [9.199, 1.598, 25.601], [5.629, 2.988, 21.495], [2.198, 1.602, 25.608], [3.949, 2.898, 25.232], [5.7, 1.6, 25.599], [1.37, 7.533, 18.65], [7.286, 7.072, 21.551], [5.285, 3.045, 18.778], [2.2, 9.295, 25.645], [2.199, 4.047, 25.652], [8.978, 9.275, 15.808], [2.204, 5.787, 17.947], [9.196, 4.043, 25.65], [0.452, 9.622, 23.829], [3.942, 1.649, 23.646], [8.244, 9.422, 18.328], [2.198, 6.852, 25.592], [2.471, 7.924, 20.605], [7.448, 1.645, 23.643], [5.834, 0.479, 21.993], [9.248, 0.614, 21.867], [5.415, 8.111, 21.028], [5.717, 5.729, 21.979], [9.236, 4.839, 20.39], [7.24, 4.589, 17.203], [3.937, 6.898, 23.628], [9.195, 10.061, 20.013], [0.451, 8.145, 25.213], [5.702, 9.291, 25.64], [2.2, 0.241, 24.126], [7.45, 9.618, 23.822], [0.234, 8.851, 19.657], [9.256, 3.205, 21.814], [3.948, 9.622, 23.829], [0.466, 2.058, 21.557], [0.449, 2.898, 25.233], [3.999, 1.746, 21.578], [9.201, 6.848, 25.58], [0.554, 2.241, 18.094], [9.199, 5.478, 24.112], [2.199, 5.485, 24.117], [3.812, 6.758, 21.495], [4.049, 0.28, 20.19], [5.702, 4.044, 25.651], [2.464, 3.193, 18.361], [2.134, 0.51, 22.003], [5.698, 6.851, 25.579], [0.451, 1.65, 23.646], [7.449, 2.896, 25.229], [2.398, 2.925, 21.169], [7.841, 8.901, 20.933], [9.198, 9.288, 25.638], [0.254, 3.426, 19.816], [7.267, 2.841, 17.889], [9.201, 0.235, 24.122], [7.702, 3.443, 19.872], [7.448, 6.891, 23.625], [2.09, 4.63, 19.921], [7.419, 0.845, 19.877], [2.317, 4.626, 16.372], [0.011, 1.131, 15.046], [9.126, 2.185, 17.517], [2.119, 9.883, 20.287], [6.109, 8.334, 13.096], [0.556, 6.936, 12.283], [5.556, 9.527, 18.136], [1.027, 8.146, 16.695], [2.915, 2.799, 15.778], [6.502, 10.322, 15.414], [0.849, 0.353, 17.404], [4.265, 2.546, 17.16], [7.101, 0.743, 13.904], [1.026, 3.28, 13.873], [6.831, 7.422, 16.562], [5.818, 1.174, 12.545], [0.347, 4.227, 11.358], [5.842, 4.544, 20.154], [3.87, 8.944, 16.122], [0.286, 9.871, 15.936], [0.872, 4.989, 12.784], [4.014, 5.428, 19.945], [0.401, 5.941, 19.7], [7.296, 9.121, 16.772], [5.938, 2.193, 16.432], [4.294, 4.629, 16.656], [6.008, 5.62, 15.961], [1.537, 9.632, 14.522], [7.691, 8.43, 10.987], [2.859, 9.03, 18.493], [1.421, 1.278, 13.625], [8.154, 9.895, 13.125], [2.639, 7.896, 15.081], [9.881, 3.114, 15.054], [7.494, 5.942, 19.931]]}, "structure_after_r2SCAN": {"cell_angstrom": [10.5, 10.5, 31.0], "elements": "O O Si Si Si Si O Si O O O Si O O O O O O O O Si Si Si Si O O O O O O O Si O O O O O O Si O Si O O O Si Si Si Si O O Si Si Si O O O Si O O O O O O Si Si Si O O O O O O Hf O O O Hf O Hf O O Hf Hf O Hf O O O O Hf O Hf Hf O O O O O O O O O O O O O O O O Hf O O Hf Hf O Hf O O O O Hf Hf Hf O Hf Hf Hf Hf O O O O O O Hf O O O O Hf Hf O O Hf O Nb O O Sc O O O O O O O Nb Nb O O O O Sc O Nb Nb O O Nb O O Sc O O O Sc O Sc Sc O", "tags": "010000111110011101010010010000100010011011011011111011111011000100110000112111222221222122211122112221212111111212222112121212211211222112112121111111111111111111111111111111111111", "positions_angstrom": [[1.488, 1.186, 7.148], [4.081, 1.552, 10.197], [5.208, 3.607, 6.492], [2.001, 6.512, 8.713], [0.108, 1.765, 7.842], [2.524, 10.424, 6.922], [8.114, 2.368, 14.219], [8.208, 5.734, 13.355], [4.303, 3.353, 12.152], [3.334, 0.709, 12.497], [6.986, 5.406, 14.324], [10.142, 4.735, 8.142], [2.964, 9.984, 8.441], [9.603, 5.142, 13.973], [4.274, 9.594, 10.595], [3.706, 1.099, 17.313], [0.076, 7.246, 5.348], [10.138, 8.384, 10.054], [6.92, 10.474, 6.36], [4.546, 7.037, 14.763], [5.449, 0.636, 6.694], [6.545, 5.991, 6.634], [4.152, 4.951, 11.727], [3.738, 6.014, 6.357], [5.057, 3.62, 8.108], [6.699, 3.907, 10.125], [7.717, 6.801, 5.878], [5.443, 2.107, 6.015], [2.614, 6.814, 5.524], [1.752, 9.341, 5.99], [2.074, 7.217, 10.144], [5.653, 4.68, 9.172], [9.348, 0.839, 7.333], [1.266, 7.563, 7.717], [1.69, 9.41, 11.414], [9.539, 5.99, 7.322], [3.376, 6.123, 7.942], [3.569, 8.447, 12.917], [8.238, 4.097, 10.628], [9.103, 8.836, 6.463], [3.217, 9.643, 11.842], [0.244, 1.799, 9.44], [10.342, 3.314, 7.362], [8.746, 2.645, 11.124], [4.884, 7.433, 13.262], [9.23, 7.217, 6.278], [4.436, 1.797, 11.762], [4.008, 10.016, 17.416], [4.42, 5.093, 10.142], [9.059, 4.549, 9.325], [9.901, 1.545, 10.811], [4.172, 0.146, 9.319], [0.923, 8.013, 11.001], [2.716, 5.315, 12.296], [8.098, 5.162, 11.839], [9.05, 0.205, 10.54], [7.626, 8.559, 12.573], [7.96, 9.428, 8.558], [0.41, 1.388, 12.026], [8.416, 7.355, 13.255], [6.523, 4.466, 6.066], [3.907, 4.44, 5.929], [3.986, 0.092, 6.174], [8.742, 9.247, 9.98], [1.427, 7.761, 6.1], [8.323, 10.082, 7.131], [5.11, 6.134, 12.328], [1.952, 6.175, 15.002], [5.176, 6.732, 6.167], [1.083, 5.178, 8.753], [6.45, 5.825, 8.284], [5.37, 0.556, 8.314], [7.499, 2.512, 21.43], [2.298, 5.926, 21.789], [7.43, 4.852, 23.715], [0.575, 4.076, 16.534], [5.91, 10.313, 20.129], [8.98, 6.372, 21.885], [7.43, 8.633, 25.094], [0.435, 7.386, 23.512], [3.93, 4.858, 23.724], [5.681, 5.968, 23.998], [3.928, 8.636, 25.099], [0.442, 1.318, 19.796], [5.68, 0.724, 24.006], [0.43, 4.857, 23.724], [9.18, 2.087, 25.486], [5.615, 3.453, 21.406], [2.179, 2.092, 25.494], [3.93, 3.388, 25.118], [5.68, 2.089, 25.484], [1.374, 7.935, 18.593], [7.264, 7.518, 21.432], [5.255, 3.386, 18.746], [2.18, 9.784, 25.53], [2.18, 4.536, 25.537], [8.983, 9.568, 15.74], [2.174, 6.164, 17.881], [9.176, 4.532, 25.536], [0.433, 10.111, 23.714], [3.922, 2.139, 23.531], [8.23, 9.883, 18.216], [2.178, 7.342, 25.477], [2.452, 8.366, 20.525], [7.428, 2.134, 23.529], [5.823, 0.939, 21.874], [9.221, 1.077, 21.748], [5.399, 8.565, 20.923], [5.704, 6.181, 21.858], [9.215, 5.285, 20.291], [7.205, 4.932, 17.254], [3.918, 7.387, 23.513], [9.183, 10.491, 19.899], [0.432, 8.634, 25.099], [5.682, 9.78, 25.526], [2.18, 0.73, 24.012], [7.43, 10.107, 23.708], [0.209, 9.27, 19.541], [9.247, 3.668, 21.725], [3.928, 10.111, 23.714], [0.447, 2.503, 21.451], [0.43, 3.387, 25.118], [3.994, 2.201, 21.456], [9.181, 7.337, 25.466], [0.565, 2.611, 18.021], [9.18, 5.968, 23.998], [2.18, 5.974, 24.003], [3.811, 7.2, 21.383], [4.037, 0.719, 20.081], [5.683, 4.534, 25.536], [2.46, 3.557, 18.282], [2.127, 0.96, 21.889], [5.678, 7.34, 25.464], [0.432, 2.139, 23.531], [7.43, 3.385, 25.114], [2.381, 3.366, 21.079], [7.827, 9.349, 20.813], [9.179, 9.777, 25.524], [0.236, 3.841, 19.709], [7.268, 3.152, 17.864], [9.182, 0.724, 24.007], [7.686, 3.874, 19.805], [7.428, 7.38, 23.51], [2.078, 5.051, 19.84], [7.4, 1.31, 19.738], [2.33, 4.975, 16.33], [-0.001, 1.388, 14.969], [9.142, 2.6, 17.368], [2.112, 10.319, 20.176], [6.084, 8.49, 13.045], [0.581, 7.142, 12.304], [5.552, 9.9, 18.052], [1.063, 8.482, 16.626], [2.966, 3.174, 15.705], [6.501, 10.636, 15.319], [0.808, 0.699, 17.343], [4.269, 2.891, 17.111], [7.142, 0.95, 13.772], [1.025, 3.49, 13.832], [6.848, 7.739, 16.535], [5.848, 1.308, 12.408], [0.281, 4.461, 11.344], [5.827, 4.981, 20.02], [3.922, 9.256, 16.03], [0.286, 10.176, 15.883], [0.864, 5.186, 12.768], [3.998, 5.867, 19.837], [0.392, 6.358, 19.633], [7.288, 9.452, 16.684], [5.954, 2.527, 16.414], [4.3, 4.982, 16.665], [6.022, 5.923, 15.947], [1.561, 9.927, 14.478], [7.688, 8.518, 10.968], [2.877, 9.399, 18.402], [1.451, 1.51, 13.586], [8.166, 10.03, 13.079], [2.647, 8.198, 15.038], [9.862, 3.341, 15.026], [7.483, 6.388, 19.818]]}, "run_times": ["melt and quench of 2 cells with the learned potential PET-MAD, 64 runs (180 atoms): 2,268 to 5,567 s each on 4 vCPUs (AMD EPYC, Intel Xeon).", "r²SCAN relaxation, 128 runs (180 atoms): 93 to 1,139 s each on 16 vCPUs (AMD EPYC, Intel Xeon).", "HSE06 single point, 4 runs (180 atoms): 490 to 1,133 s each on 16 vCPUs (AMD EPYC, Intel Xeon)."]}